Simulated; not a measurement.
{"formula": "BaAg2SiSe2S2", "space_group": "C2", "property": "Pockels effect", "method": {"name": "r²SCAN perturbation theory for χ⁽²⁾, the Raman tensors and the Born charges, and r²SCAN+rVV10 finite displacements for the vibrations at Γ, in a clamped cell at 0 K and at low optical frequency", "program": "The DFT code, with our own scripts for combining those by Veithen, Gonze and Ghosez's formula", "known_error": "In our tests on three crystals whose gaps in r²SCAN are under 1.5 eV, CdSe's r was 0.9 times the measured one, GaAs's 1.4 times, and CuCl's had the wrong sign."}, "notes": ["r is in Voigt's notation, with x along a, y along b and z normal to both. Symmetry gives the entries that aren't listed, and all change sign in the inverted crystal.", "Each largest value is over all polarisations of the light and directions of the field. The field's sense, which isn't given, is the one that makes r positive, and its parts' signs follow that.", "A field E changes the refractive index n by −n³rE/2.", "The electrons' and the ions' parts are given for the six largest entries only.", "The remaining notes are on the crystal's structure and ground state.", "r²SCAN+rVV10 puts Cu's and Ag's filled d levels too high, so such a compound's gap is typically 0.6 to 1.1 eV too narrow, and can close."], "values": {"largest_r_pm_per_V": 3.03, "largest_n3r_pm_per_V": 45.0, "largest_n3r_over_the_permittivity_along_the_field_pm_per_V": 4.11, "of_the_largest_r": {"light_polarised": "at θ = 77° from z and φ = 41° from x", "field": "at θ = 67° from z and φ = −142° from x", "electrons_part_pm_per_V": 1.15, "ions_part_pm_per_V": 1.88, "clamped_permittivity_along_the_field": 11.5, "vibrations_that_give_most": [{"frequency_cm-1": 77, "part_pm_per_V": 0.67, "kinetic_energy": "54% on Ag, 24% on Se and 16% on Ba"}, {"frequency_cm-1": 122, "part_pm_per_V": 0.32, "kinetic_energy": "47% on Ba, 22% on Se and 16% on S"}, {"frequency_cm-1": 60, "part_pm_per_V": 0.29, "kinetic_energy": "81% on Ag and 12% on Se"}]}, "of_the_largest_n3r_over_the_permittivity": {"light_polarised": "at θ = 87° from z and φ = 42° from x", "field": "at θ = 88° from z and φ = −141° from x", "refractive_index": 2.464, "r_pm_per_V": 2.88, "electrons_part_pm_per_V": 1.26, "ions_part_pm_per_V": 1.62, "clamped_permittivity_along_the_field": 10.5, "vibrations_that_give_most": [{"frequency_cm-1": 60, "part_pm_per_V": 0.4, "kinetic_energy": "81% on Ag and 12% on Se"}, {"frequency_cm-1": 122, "part_pm_per_V": 0.36, "kinetic_energy": "47% on Ba, 22% on Se and 16% on S"}]}, "r_pm_per_V": {"r32": -2.64, "r43": -2.54, "r12": 2.51, "r61": 2.21, "r22": 0.88, "r63": -0.52, "r41": 0.44, "r52": 0.34}, "electrons_parts_pm_per_V": {"r32": -0.57, "r43": -0.54, "r12": 0.96, "r61": 0.83, "r22": 0.97, "r63": 0.12}, "ions_parts_pm_per_V": {"r32": -2.06, "r43": -2.0, "r12": 1.55, "r61": 1.38, "r22": -0.09, "r63": -0.63}, "refractive_indices_for_light_polarised": {"at θ = 63° from z and φ = 0° from x": 2.368, "at θ = 27° from z and φ = 180° from x": 2.514, "along b": 2.57}}, "structure": {"cell": {"a": 10.534, "b": 6.846, "c": 7.009, "beta": 130.06}, "sites": [["Ag", "4c", 0.197, 0, 0.6848], ["Ba", "2a", 0, 0.0231, 0], ["Si", "2b", 0, 0.4932, 0.5], ["Se", "4c", 0.1475, 0.6894, 0.8432], ["S", "4c", 0.1583, 0.3188, 0.48]], "relaxed_in": "r²SCAN+rVV10", "starting_structure": "a calculated one from the Open Quantum Materials Database"}, "ground_state": {"method": "r²SCAN+rVV10", "program": "dft", "energy_above_hull_meV_per_atom": 12, "magnetic_order": "none"}, "notes_on_the_results": {"notes": ["The electrons' response keeps r²SCAN's own gap, which is about 1.0 eV on its k-mesh, though a mesh can miss the band edges. The cell is clamped, as above its acoustic resonances, so the part that a piezoelectric strain adds is left out.", "The product n³r is largest for about the same light and field as r."]}, "run_times": {"this_property": ["r²SCAN DFPT Raman tensors and χ⁽²⁾ with their ground state (8 atoms, 4×4×4 k-mesh, 294-point k-mesh for the density and further k-points of its own for the field's response): 5.6 min on 16 vCPUs (Intel Xeon).", "r²SCAN+rVV10 finite-difference Γ-point phonons with their ground state (8 atoms, 5×5×5 k-mesh): 2.2 min on 16 vCPUs (Intel Xeon).", "r²SCAN DFPT permittivity and Born charges with their ground state (8 atoms, 5×5×5 k-mesh, further k-points of its own for the field's response): 79 s on 16 vCPUs (Intel Xeon).", "Together these used 2.4 vCPU-hours."]}}